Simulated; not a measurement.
{"material": "amorphous Sc₀.₅Zr₀.₅O₁.₅N₀.₁₇ on GaN", "family": "amorphous insulators on GaN and silicon carbide", "design": {"channel": "GaN", "host": "Sc", "guest": "Zr", "share": 0.5, "nitrogen": 0.1}, "what": "one cell of amorphous Sc₀.₅Zr₀.₅O₁.₅N₀.₁₇", "formula": "Sc19Zr19N7O56", "method": "Quenched from the melt with the learned potential PET-MAD, which also gave the vibrations, and relaxed with its cell in r²SCAN (our DFT code). The gap with vibrations is from one snapshot, so its difference from the gap at rest is noisy. A gap is at Γ. It passes over one filled level for every 20 anions, and up to as many empty ones that are spread over fewer than ten atoms. The optical permittivity is from r²SCAN in VASP.", "check_against_measurements": {"summary": "Barriers for holes were compared with 18 photoemission values from three groups, mostly of simple oxides on GaN. A change of insulator within one group's values was 0.63 eV off, against 1.03 eV for predicting no change, but among the metal oxides alone it was hardly better than predicting no change. Barriers for electrons failed the same check (1.6 eV off, no better than no change), and oxynitrides, the interface's own dipole and the other properties are unchecked.", "properties": {"barrier for holes": {"bar": "missed, with an error in a change of 0.63 eV, where 0.5 was allowed and predicting no change gives 1.03", "least_change_taken_as_resolved": "0.65 eV"}}, "failed": {"barrier for electrons": "an error in a change of 1.63 eV, against a bar of 0.50 and 1.60 for predicting no change"}}, "known_limit": "Against 12 measured cases on GaN and SiC, ten of this method's conduction edges were within about 0.8 eV, as often high as low. MgO's was about 3 eV too low, and that of an oxide of Al and Ti 1.5 eV too high. So a change in the barrier for electrons between insulators was no better than predicting none.", "caveats": ["By our own rule, a cell is partly crystallised if its cations' strongest Bragg peak is over half a perfect crystal's. Glassy ones have 0.15 to 0.4 of it, and some lie between.", "The hybrid's gaps of these glasses can miss those of real films by about 2 eV either way. Silica's is 9.9 eV against a measured 8.9 (Afanas'ev and Stesmans, 2000), and MgO's barriers on GaN are 2.3 eV for holes and 0.1 for electrons, against a measured 1.2 and 2.8 (Supardan and colleagues, 2019)."], "quench_ps": 13.8, "partly_crystallised": false, "density_g_cm3": 4.489, "optical_permittivity_zz": 4.645, "gap_ev": {"r2scan": 3.57, "hse06": 4.502, "dielectric_dependent_pbe0": 4.963, "dielectric_dependent_pbe0_with_vibrations": 4.891}, "cations": {"Sc": {"anions_around": 5.789, "median_bond_angstrom": 2.114}, "Zr": {"anions_around": 6.158, "median_bond_angstrom": 2.123}}, "largest_force_left_ev_angstrom": 0.063, "structure_from_learned_potential": {"lattice_angstrom": [[10.992, 0.0, 0.0], [0.0, 10.992, 0.0], [0.0, 0.0, 10.992]], "sites_fractional": [["O", 0.1584, 0.8628, 0.4798], ["O", 0.6987, 0.4643, 0.9474], ["O", 0.1643, 0.5017, 0.8849], ["O", 0.8101, 0.2542, 0.029], ["Sc", 0.0388, 0.5981, 0.998], ["Zr", 0.2569, 0.1201, 0.8432], ["N", 0.3398, 0.1477, 0.0437], ["Zr", 0.9008, 0.187, 0.3751], ["O", 0.6416, 0.7169, 0.2291], ["O", 0.2258, 0.303, 0.3999], ["Sc", 0.1484, 0.2946, 0.5737], ["O", 0.974, 0.9735, 0.752], ["Zr", 0.8322, 0.6767, 0.4774], ["O", 0.3498, 0.5815, 0.5532], ["O", 0.2591, 0.7404, 0.3197], ["Sc", 0.3371, 0.8966, 0.3693], ["Sc", 0.5908, 0.7904, 0.6017], ["Sc", 0.0935, 0.1036, 0.1038], ["O", 0.1208, 0.1579, 0.7072], ["Sc", 0.7854, 0.9395, 0.7162], ["O", 0.4613, 0.2224, 0.2733], ["Zr", 0.6079, 0.5146, 0.6234], ["Zr", 0.7979, 0.4116, 0.1321], ["Sc", 0.6025, 0.2369, 0.4095], ["O", 0.0049, 0.6599, 0.5416], ["O", 0.9215, 0.3348, 0.2444], ["O", 0.6096, 0.6937, 0.9915], ["O", 0.5212, 0.1725, 0.5563], ["O", 0.8155, 0.8161, 0.8509], ["N", 0.5578, 0.2427, 0.9], ["Zr", 0.7414, 0.6382, 0.8734], ["N", 0.2066, 0.001, 0.2296], ["O", 0.7329, 0.1431, 0.2834], ["Sc", 0.1033, 0.9889, 0.6087], ["N", 0.628, 0.6591, 0.7344], ["O", 0.5538, 0.4147, 0.4576], ["O", 0.3938, 0.4201, 0.0446], ["O", 0.2608, 0.9554, 0.7161], ["O", 0.9997, 0.766, 0.0929], ["N", 0.0065, 0.065, 0.4704], ["Zr", 0.2864, 0.6032, 0.2036], ["Zr", 0.5865, 0.8411, 0.1038], ["Sc", 0.3616, 0.438, 0.4417], ["Sc", 0.0289, 0.6007, 0.7179], ["O", 0.4238, 0.106, 0.7702], ["O", 0.8655, 0.577, 0.0842], ["O", 0.6351, 0.3981, 0.1998], ["Zr", 0.2917, 0.5057, 0.727], ["O", 0.4686, 0.9135, 0.9617], ["Sc", 0.2473, 0.7981, 0.8173], ["Zr", 0.188, 0.6752, 0.4907], ["O", 0.9456, 0.0464, 0.9939], ["O", 0.4507, 0.9145, 0.2183], ["O", 0.803, 0.5747, 0.3218], ["O", 0.6702, 0.3503, 0.6885], ["O", 0.6296, 0.6473, 0.4828], ["O", 0.1036, 0.2119, 0.9436], ["O", 0.2979, 0.304, 0.834], ["Zr", 0.9643, 0.1462, 0.8307], ["Sc", 0.8539, 0.3572, 0.5972], ["O", 0.3716, 0.6955, 0.0744], ["O", 0.1175, 0.4545, 0.6517], ["O", 0.5982, 0.9461, 0.7096], ["Sc", 0.4301, 0.0228, 0.6022], ["O", 0.162, 0.258, 0.18], ["O", 0.1874, 0.5286, 0.377], ["Zr", 0.8347, 0.7282, 0.1946], ["O", 0.9932, 0.3292, 0.4729], ["Sc", 0.0913, 0.3963, 0.289], ["Zr", 0.3316, 0.9643, 0.0812], ["O", 0.0779, 0.7442, 0.8702], ["Zr", 0.7234, 0.3048, 0.8616], ["O", 0.9147, 0.7961, 0.3445], ["O", 0.3144, 0.0645, 0.4545], ["O", 0.9558, 0.0682, 0.2255], ["Zr", 0.9618, 0.8676, 0.9476], ["O", 0.4491, 0.8644, 0.5116], ["N", 0.7723, 0.8855, 0.0996], ["Sc", 0.6061, 0.5523, 0.3185], ["O", 0.9007, 0.2993, 0.7641], ["Zr", 0.2907, 0.1652, 0.2998], ["O", 0.1851, 0.9627, 0.9552], ["O", 0.3608, 0.6583, 0.8305], ["O", 0.1922, 0.6853, 0.6804], ["O", 0.4247, 0.5279, 0.2889], ["O", 0.7665, 0.0987, 0.8246], ["Zr", 0.7849, 0.0758, 0.1206], ["Sc", 0.4719, 0.2811, 0.7187], ["Zr", 0.2184, 0.3649, 0.0044], ["Sc", 0.5717, 0.0506, 0.8753], ["O", 0.7691, 0.2399, 0.4921], ["Sc", 0.4648, 0.5864, 0.9537], ["O", 0.3283, 0.3473, 0.6063], ["O", 0.807, 0.5294, 0.5965], ["O", 0.7722, 0.8287, 0.5706], ["O", 0.4731, 0.465, 0.757], ["O", 0.9139, 0.57, 0.851], ["Sc", 0.0446, 0.9383, 0.3417], ["O", 0.6068, 0.0799, 0.0685], ["Zr", 0.4966, 0.2523, 0.0774], ["N", 0.142, 0.4994, 0.1279]]}, "structure_after_r2scan": {"lattice_angstrom": [[11.071, 0.044, 0.053], [0.044, 11.023, 0.325], [0.053, 0.325, 10.866]], "sites_fractional": [["O", 0.1665, 0.862, 0.4947], ["O", 0.6869, 0.4577, 0.9509], ["O", 0.1451, 0.4975, 0.8778], ["O", 0.802, 0.2518, 0.0306], ["Sc", 0.0336, 0.5989, 0.0034], ["Zr", 0.26, 0.1172, 0.8482], ["N", 0.3364, 0.1361, 0.0329], ["Zr", 0.9036, 0.1832, 0.3726], ["O", 0.6491, 0.7298, 0.2366], ["O", 0.2366, 0.3066, 0.3916], ["Sc", 0.1563, 0.299, 0.5699], ["O", 0.976, 0.9776, 0.7583], ["Zr", 0.8345, 0.688, 0.4875], ["O", 0.3441, 0.5839, 0.5479], ["O", 0.2421, 0.7498, 0.3241], ["Sc", 0.336, 0.8926, 0.3803], ["Sc", 0.5947, 0.794, 0.6157], ["Sc", 0.0952, 0.1034, 0.1022], ["O", 0.1272, 0.1575, 0.7035], ["Sc", 0.7934, 0.9502, 0.7122], ["O", 0.4664, 0.2169, 0.2599], ["Zr", 0.6173, 0.5178, 0.624], ["Zr", 0.7921, 0.4063, 0.1313], ["Sc", 0.6113, 0.2544, 0.3873], ["O", 0.0022, 0.6678, 0.5585], ["O", 0.9284, 0.3361, 0.2347], ["O", 0.5964, 0.6866, 0.003], ["O", 0.5283, 0.1775, 0.5394], ["O", 0.8172, 0.8192, 0.8493], ["N", 0.5606, 0.2329, 0.8857], ["Zr", 0.7448, 0.6478, 0.89], ["N", 0.2101, 0.0027, 0.2373], ["O", 0.7362, 0.1441, 0.2796], ["Sc", 0.1124, 0.9844, 0.6205], ["N", 0.624, 0.649, 0.7527], ["O", 0.5484, 0.4299, 0.4624], ["O", 0.4016, 0.4026, 0.0301], ["O", 0.2577, 0.9454, 0.7414], ["O", 0.001, 0.7587, 0.0986], ["N", 0.0022, 0.0567, 0.4778], ["Zr", 0.2702, 0.6236, 0.2006], ["Zr", 0.5909, 0.8458, 0.0992], ["Sc", 0.3619, 0.4495, 0.4333], ["Sc", 0.0346, 0.5909, 0.7337], ["O", 0.4206, 0.1093, 0.7572], ["O", 0.8534, 0.578, 0.0875], ["O", 0.6527, 0.4041, 0.2394], ["Zr", 0.2916, 0.4968, 0.7263], ["O", 0.4611, 0.9117, 0.9627], ["Sc", 0.2486, 0.7755, 0.8413], ["Zr", 0.1801, 0.67, 0.4988], ["O", 0.9417, 0.0537, 0.9953], ["O", 0.444, 0.8879, 0.2182], ["O", 0.806, 0.5868, 0.3383], ["O", 0.6747, 0.345, 0.6786], ["O", 0.6308, 0.6598, 0.4915], ["O", 0.1026, 0.2191, 0.9408], ["O", 0.2919, 0.3119, 0.8277], ["Zr", 0.9715, 0.1511, 0.8272], ["Sc", 0.8569, 0.3596, 0.5845], ["O", 0.2738, 0.7523, 0.0543], ["O", 0.1242, 0.4602, 0.6365], ["O", 0.6034, 0.9509, 0.7109], ["Sc", 0.4402, 0.028, 0.5954], ["O", 0.1665, 0.2575, 0.175], ["O", 0.1847, 0.534, 0.3701], ["Zr", 0.8401, 0.7282, 0.2016], ["O", 0.0008, 0.3232, 0.4664], ["Sc", 0.0968, 0.3951, 0.2847], ["Zr", 0.3146, 0.9298, 0.0872], ["O", 0.0691, 0.7436, 0.8721], ["Zr", 0.7241, 0.2997, 0.8569], ["O", 0.9185, 0.8013, 0.3479], ["O", 0.3161, 0.063, 0.4578], ["O", 0.9572, 0.0651, 0.2281], ["Zr", 0.9604, 0.874, 0.9531], ["O", 0.4566, 0.8671, 0.5188], ["N", 0.7825, 0.8824, 0.0891], ["Sc", 0.6072, 0.5673, 0.3248], ["O", 0.9031, 0.3043, 0.7571], ["Zr", 0.295, 0.1646, 0.2957], ["O", 0.1622, 0.9756, 0.9681], ["O", 0.3579, 0.6251, 0.8527], ["O", 0.198, 0.6767, 0.6926], ["O", 0.4237, 0.555, 0.2727], ["O", 0.7714, 0.1041, 0.8191], ["Zr", 0.7878, 0.0719, 0.1191], ["Sc", 0.4826, 0.2781, 0.6958], ["Zr", 0.2193, 0.3648, 0.0003], ["Sc", 0.5688, 0.0451, 0.8682], ["O", 0.7713, 0.2511, 0.4786], ["Sc", 0.5021, 0.5459, 0.915], ["O", 0.333, 0.3479, 0.5986], ["O", 0.8077, 0.5295, 0.5999], ["O", 0.7717, 0.8351, 0.5774], ["O", 0.4791, 0.4571, 0.7476], ["O", 0.9062, 0.5667, 0.8591], ["Sc", 0.049, 0.9363, 0.3511], ["O", 0.609, 0.0598, 0.0656], ["Zr", 0.4843, 0.2308, 0.0622], ["N", 0.1502, 0.5017, 0.1248]]}, "run_times": ["r²SCAN and HSE06 on the channel's crystal in our DFT code (4 atoms): 11 s on 16 vCPUs (Intel Xeon).", "melt, quench and vibrations of the glass with PET-MAD, 6 runs (101 atoms): 1,483 to 1,825 s each on 4 vCPUs (AMD EPYC, Intel Xeon).", "r²SCAN relaxation of the glass in our DFT code, 6 runs (101 atoms): 149 to 513 s each on 16 vCPUs (AMD EPYC, Intel Xeon).", "levels of the glass in our DFT code, once with HSE06 and twice with dielectric-dependent PBE0, 6 runs (101 atoms): 210 to 530 s each on 16 vCPUs (AMD EPYC, Intel Xeon).", "melt and quench of the insulator on the channel with PET-MAD, 10 runs (283 atoms): 1,057 to 1,893 s each on 16 vCPUs (AMD EPYC, Intel Xeon).", "r²SCAN relaxation of the stack in our DFT code, 10 runs (373 atoms): 391 to 630 s each on 16 vCPUs (AMD EPYC, Intel Xeon)."]}